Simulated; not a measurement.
{"property": "binding energies and charge levels of a defect pair", "host": "zinc-blende InP", "formula": "InP", "space_group": "F-43m", "defect": "C on a site of P next to Sn on a site of In", "symbol": "C_P–Sn_In", "method": "The defects' values and the gaps are calculated by DFT, and not measured. The main ones are the hybrid HSE06's, with r²SCAN's beside them where those were obtained. The program is the DFT code, a plane-wave PAW code, at 420 eV, with one mean-value k-point in each supercell. In every functional the cell is held at r²SCAN's lattice, and the host's sites and the distances between them are r²SCAN's. At each charge r²SCAN relaxed many starts in the small cell (sites, bonds made or broken, spins and random moves), and the best of those in the main cell. HSE06 then relaxed the best few at the charges that might be stable, with further starts where a carrier might settle on one atom. In the main cell the lowest states' energies add r²SCAN's change from that k-point to a 2×2×2 mesh. Charged cells have Kumagai and Oba's correction (Phys. Rev. B 89, 195205), by our own code, with the static permittivity. Band edges are the perfect crystal's in the same functional, a hybrid's from a coarse mesh plus r²SCAN's change to a fine one, and they aren't shifted to the measured gap. As a check of the size, r²SCAN's lowest structures were relaxed again in the large cell. There is no spin–orbit coupling, dispersion term or vibrational energy. Each run's spin is collinear and fixed. Open shells with no net spin were tried only on dangling bonds in a covalent crystal, or where some moments had turned over by themselves. Holes on separate anions were mostly tried only with parallel spins, so their net spin is undecided.", "known_error": "Against 60 measured levels of pairs, most of them in Si and none a deep one in an oxide, this method's HSE06 missed by 0.09 eV on average and by at most 0.42, so close levels or spins may be in the wrong order, and 14 of the 60 came out metastable or at or beyond a band's edge. Against 18 measured binding energies HSE06 missed by 0.21 eV on average and by at most 0.74, nearly always binding too strongly. Other functionals' values weren't checked against measurements. Levels in wide-gap oxides and nitrides are probably less sure, since they move with the share of exact exchange. The large cell moved about 95% of r²SCAN's levels and bindings by 0.09 eV or less, though it tends to move a layered host's further. Searching 61 defects again, with three times the random moves, found a lower state in HSE06 for 5 of them, by 0.2 to 0.5 eV, and at 7 of 183 stable charges.", "definitions": "The two parts are nearest neighbours of their kinds of site, and an interstitial lies beside its partner or on an atom beside it. A binding energy is the separate parts' energy less the pair's, so it's positive where they attract. At a fixed charge the parts share it in the cheapest way that their counted states allow, which may leave a hole (h⁺) or an electron (e⁻) to the crystal. At a given Fermi level each has its own stable charge, and electrons come and go at that level. A neutral defect is the lowest of its neutral state and its charged ones with their carriers given to the crystal, at the band's edge or self-trapped. Each charge has the lowest sites, shape and spin that were found for it, so a level may join states on unlike sites. Levels are thermodynamic. Stable charges, structures and unlabelled values are HSE06's. A level at or just beyond an edge is of a localised state, and may lie inside the real gap, above all where HSE06's is too narrow. Another functional's values are for the same charges, from its own valence band, and may lie outside its own gap. They're left out where no such state was obtained in it, or its lowest isn't counted. A state isn't counted if a carrier has over 30% of its weight spread on the far half of the atoms, so shallow, hydrogen-like levels are missing, and such a donor or acceptor shows as charged across the gap. Nor is one in which the host breaks down at an extreme charge, by joining its anions with more holes than the parts bring or by further atoms leaving their sites, though most that have a milder charge's shape do count, as do most pairs with v_O at +2. Such states weren't searched in full. A state's energy is its cell's less the perfect cell's, with its electrons exchanged at the valence band's top and no reservoir for its atoms. Its nearest atoms are in Å from its middle. An atom's moment is the spin in its share of the cell, which can be a neighbour's dangling bond's. A small v is a vacancy.", "notes_with_values_in_HSE06_unless_they_name_another_method": [], "band_gap_eV": {"HSE06": 1.35, "r2SCAN": 1.03}, "binding_energies": {"at_fixed_charge": [{"reaction": "C_P(-1) + Sn_In(+1) → C_P–Sn_In(0)", "binding_eV": {"HSE06": 0.47, "r2SCAN": 0.47, "r2SCAN_in_the_large_cell": 0.47}}], "by_fermi_level_in_HSE06": [{"fermi_level": "the valence band's top", "reaction": "C_P(-1) + Sn_In(+1) → C_P–Sn_In(0)", "binding_eV": {"HSE06": 0.47}}, {"fermi_level": "mid-gap", "reaction": "C_P(-1) + Sn_In(+1) → C_P–Sn_In(0)", "binding_eV": {"HSE06": 0.47}}, {"fermi_level": "the conduction band's bottom", "reaction": "C_P(-1) + Sn_In(+1) → C_P–Sn_In(0)", "binding_eV": {"HSE06": 0.47}}], "between_neutral_defects_in_HSE06": {"binding_eV": {"HSE06": 1.83}, "with_their_carriers_in_the_crystal": ["C_P(-1)", "Sn_In(+1)"]}, "further_apart_in_r2SCAN": {"charge": 0, "about": "Some pairings beyond nearest neighbours, on the nearest pair's kinds of site, each relaxed once at its spin, with no search. A negative energy means that it's bound more strongly.", "pairings": [{"sites_apart_Å": 4.9, "energy_above_the_nearest_pair_eV": {"r2SCAN": 0.2}}]}}, "stable_charges_in_HSE06": [0], "charge_transition_levels": [], "parts_alone": {"C_P": {"stable_charges_in_HSE06": [-1], "charge_transition_levels": []}, "Sn_In": {"stable_charges_in_HSE06": [1], "charge_transition_levels": []}}, "states": [{"method": "HSE06, with r²SCAN's change to the finer mesh in its energy", "charge": 0, "stable_for_fermi_levels_eV": [0.0, 1.35], "net_spin_μB": 0, "structure": "One C lies on a 4-fold site of P, with 1 Sn at 2.19 Å and 3 In at 2.26 Å. One Sn lies 0.31 Å from a 4-fold site of In, with 1 C at 2.19 Å and 3 P at 2.58 Å. Those two atoms are 2.19 Å apart.", "energy_eV": {"HSE06": 81.921}, "of_which_Kumagai_Oba_correction_eV": 0, "nearest_atoms": ["C -0.63 0.63 -0.63", "Sn 0.63 -0.63 0.63", "In -1.95 -0.64 -1.95", "In 0.64 1.95 -1.95", "In -1.95 1.95 0.64", "P 2.21 0.65 2.21", "P -0.65 -2.21 2.21", "P 2.21 -2.21 -0.65"]}], "search": {"charges_tried": [-2, -1, 0, 1, 2], "r2SCAN_relaxations_in_the_small_cell": 256, "r2SCAN_relaxations_in_the_main_cell": 14, "HSE06_relaxations": 1}, "host_crystal": {"lattice": "relaxed in r²SCAN", "primitive_cell_Å": ["2.9536 -2.9536 0.0000", "-2.9536 0.0000 -2.9536", "2.9536 2.9536 0.0000"], "atoms_Å": ["In 0.0000 0.0000 0.0000", "P 1.4768 -1.4768 -1.4768"], "static_permittivity_in_r2SCAN_xx_yy_zz": [12.7, 12.7, 12.7], "supercells": {"small": {"atoms": 64, "nearest_image_Å": 11.8}, "main": {"atoms": 216, "nearest_image_Å": 17.7, "matrix": [[-3, -6, -3], [-3, 0, 3], [-3, 0, -3]], "k_point": [0.23, -0.23, -0.25]}, "large": {"atoms": 512, "nearest_image_Å": 23.6}}}, "run_times": ["search of many r²SCAN relaxations, four at a time, in the small cell, 9 runs (64 atoms): 708 to 1,847 s each on 16 vCPUs (AMD EPYC).", "r²SCAN relaxation, in the main cell, 16 runs: 4 to 13 s each on one H100.", "HSE06 band edges, in the primitive cell (2 atoms): 10 s on 32 vCPUs (AMD EPYC).", "r²SCAN band edges, in the primitive cell, 2 runs (2 atoms): 5 to 24 s each on 32 vCPUs (AMD EPYC).", "HSE06 relaxation, in the main cell, 2 runs: 12 to 14 s each on one H100.", "r²SCAN single point, in the main cell on 2×2×2 k-points, 8 runs: 8 to 15 s each on one H100.", "r²SCAN single point, in the main cell: 5 s on one H100.", "r²SCAN relaxation, in the large cell, 2 runs: 12 to 18 s each on one H100."]}